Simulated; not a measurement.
{"film": "Ir", "face": "Ir(111)", "precursor": "Ir(MeCp)(cod)", "co_reactants": ["chd"], "abbreviations": {"MeCpH": "1-methylcyclopentadiene, C6H8", "MeCp": "methylcyclopentadienyl, C6H7", "cod": "1,5-cyclooctadiene, C8H12", "chd": "1,3-cyclohexadiene, C6H8", "C6H6": "benzene, C6H6"}, "about": "A calculated cycle of thermal atomic layer deposition (ALD), in growth on one face of the film itself, so it says nothing of nucleation on another material. Its values are calculated, and use a measurement only where they say so. The precursor and the process may never have been tried, and volatility wasn't calculated. * marks an adsorbed species, (g) a gas and (s) a solid. Formulas show which atoms are joined, and no multiple bonds.", "caveat": "In rev-vdW-DF2's tests of this slab with Cl, CO and an adatom, a finer k-mesh than the energies' moved an energy of adsorption by up to 0.02 eV (1.0%), a wider cell (where the site was the same) by 0.05 eV (2.3%), and more held layers by 0.06 eV (2.9%), where the percentages are of those energies' mean size.", "series": ["Thermal ALD on Ir(111) with chd, in which the metal's precursor changes", "Thermal ALD on Ir(111) from Ir(MeCp)(cod), in which the co-reactant changes", "Thermal ALD from Ir(MeCp)(cod) and chd, in which the film or its face changes"], "conditions": "Ir(MeCp)(cod) at 10 Pa for 2 s, then chd at 100 Pa for 10 s, each followed by 5 s in vacuum.", "method": {"slab": "The slab was cut from the crystal at rev-vdW-DF2's lattice (a = 3.859 Å), and is 11.1 Å thick, with its lowest 67% of atoms held.", "dft": "Plane-wave PAW DFT in our DFT code. Each adsorbed fragment and each step was calculated alone on a slab about 11 to 14 Å wide. Learned potentials proposed poses and paths, and rev-vdW-DF2 gave the structures and the adsorbates' harmonic vibrations. r²SCAN+rVV10, optB88-vdW and RPBE are single points on those. optB88-vdW is close kin to rev-vdW-DF2, so their agreement shows little. RPBE has no dispersion, and can leave a molecule unbound on those structures, which acts as a false barrier to its landing, so its kinetics means little for bulky precursors.", "network": "The steps were listed by rule: the loss of each ligand, the scissions of small fragments, chosen transfers of H and of ligands, and the ways to volatile products. A step outside that list may be faster. A metal complex or silane that any of our cycles doses is taken only in the pose in which it lands, even where a step makes it on the face. Some have a form that is lower by 0.2 to about 2 eV, so such a step can be far too slow. A larger ligand breaks down only by the one or two routes that a rough search with the learned potential PET-MAD found easiest, and takes H in one order. That choice matters: for one Ru precursor, adding other cycles' carbon fragments cut the growth 7 to 600 times, and the precursor's own deposition thousands of times.", "rates": "Harmonic transition-state theory, on the adsorbates' own modes less a saddle's lowest, with those under 50 cm⁻¹ raised to that, and ideal gases with their full entropy. There's no tunnelling, and equivalent paths count once. Diffusion and a molecule's landing in its adsorbed state are assumed to have no barrier. An atom joins or leaves a solid, with no barrier, as a bare adatom. On a flat face a lone one usually lies well above the solid, so the last ligand may leave more easily at a real step or island. A metal atom can also do so with one of the face's O, as at a kink, and in a further run with one halogen. Either can give etching, which may or may not be real. Where DFT's layers of a compound film's own elements, or of Al or Zn, gather into islands, atoms also pass straight between those and the solids, which can speed etching as well as growth, though a step's values are a lone adatom's. Other atoms first have to leave theirs.", "simulation": "Our own mean-field rate equations, with 15 sites a nm² and nothing fitted to measurements, ran from the clean face for up to 100 cycles. Residues can go on building up for thousands, so even a growth that isn't marked as still changing may later fall, or stop. By-products never return, one with a metal, Si or B but no C or H leaves no faster than its vapour pressure in that functional allows (where it isn't also a reactant, and the calculated solids and 100 Pa of O2 can make it up; RPBE's is often many powers of ten above the others', and can give false etching), and the face keeps its structure. In a cycle, residues stay on top and block the face, and a solid that their chemical potentials favour is only noted. The precursor was also run by itself, on the steps that all its cycles on this face share, and once more with its metal's carbides, nitrides, oxides and phosphides free to grow and one atomic layer of the film within reach. Any carbon of its own can also become graphite, with no barrier, in a third such run, and in no other. In those three its own O, and its N except on a nitride, are crowded as its other fragments are. No other solid has a surface of its own, so the model can miss the growth of an oxide that ends a real window. The cycles ended sooner only where they repeated exactly, or were very slow to integrate. Any others are marked as still changing if their deposit varied by over 5% plus 0.005 atoms a nm² in the last 30, unless they swing. A swing's mean can depend on the time steps. Bare foreign adatoms that are under 1e-20 a site name no solid, unless the face also holds islands of them, or bare carbon chains.", "crowding": "A fragment's binding weakens as in DFT's layers of it, or of one with the same two or more atoms other than H, and steeply beyond the densest, which a small cell can make too sharp for a large ligand. Any other, and NH3, is raised by the layer's spreading pressure times its van der Waals footprint, and if it's volatile by at most its binding. Any attraction in DFT's layers is left out, unless single atoms gather into islands. A gas with a calculated vapour pressure counts as volatile above 1e-4 Pa, a sharp switch that can itself start or stop the growth. Only this cycle's own layers lend their curves, so another cycle on this face may crowd the same fragment differently. A molecule that may lie on top of the layer takes almost no room, so one that evaporates slowly can pile up past a layer. A metal complex's saddle is raised as its reactants are, and any other by the mean of its two sides. There are no hydrogen bonds between unlike species, so NH3 and H2O are hindered too much. In 5678 of our rev-vdW-DF2 calculations of a fragment or a saddle in a layer of another, made after this rule was chosen, the mean rise was 0.52 eV, and 0.80 eV by this rule, whose mean error was 0.50 eV (77% of the rises' mean size). 40% of those layers were of O, CO, Cl or F, and 75% on pure metals. A full layer can jam, since a step's products need their whole size in it, which can give a false lack of growth. Growth can be very sensitive to those sizes: making one residue 7% smaller cut one cycle's a hundredfold, and giving fragments that differ only in H their own sizes, in place of one, moved some onsets by over 200 K, in several functionals alike. The model also assumes that H crowds only H, that bare metal atoms crowd only each other, that a co-reactant's own O, N, halogen, Si, B, Al or Zn species crowd only each other (but for O beside a halide or oxide precursor), and that all the rest crowd each other. In DFT's layers those groups do crowd each other. The assumption stands in for a real layer's defects and for reactions on top of it, so the groups' amounts can add up to more than a real face holds. One further run has a single group. Where a layer was calculated in two cells, and its lone fragment binds more strongly in the wider one than in the narrower, that gain counts as part of the crowding here, also for the fragments that take its curve, and so isn't in the printed steps."}, "checks_against_measurements": ["This model missed our pass mark against published processes (70% of each outcome right, and temperatures within 50 K, better than guessing their median and 75% in order). So did an earlier version, whose cases guided its changes. It ran at its own doses, on flat faces, and is fitted to no case, but wasn't built blind to any. Growth counted, self-limited or not, at any temperature that the paper tried, unless one foreign solid stayed favoured. The figures are rev-vdW-DF2's. Its new cases are too few for a pass. Of 6 processes that grew the metal, it grew it in 3, but all of those are just old cases with one more dose. In 6 that grew an oxide or a nitride, it grew no metal, but nothing else either. For 7 precursors, its temperatures of decomposition were a mean 219 K from the published ones (42% of the absolute temperature; +162 K with its sign), or 120 K (23%; +40 K) if their carbon can become graphite, against 85 K for guessing their median. Many of the published ones are only upper bounds, and one is disputed. On the old cases, which are no test of the changes, it grew the metal in 19 of the 24 that did (RPBE in 4, and rev-vdW-DF2 in 2 if every adsorbate crowds every other), and wrongly in 3 of the 11 that didn't. It was off by 78 K (16%; +58 K) in 18 lowest reported temperatures of growth, against 47 K for guessing, and by 267 K (50%; +255 K) in 8 of decomposition, or 126 K (24%; +37 K) with graphite, against 86 K. Temperatures outside 50 to 650 °C count as those ends, and without graphite 9 of the 15 precursors didn't decompose below 650 °C. Most of the processes that grew the metal burn the ligands of Ru, Rh or Ir, and none confirms the model's growth from a chloride, or of a silicide or an aluminide.", "Against the tabulated enthalpies of 26 whole reactions of 12 precursors (halides, carbonyls and RuO₄), for each molecule of precursor, the mean absolute error was 1.57 eV (47% of the mean size) in rev-vdW-DF2, 1.59 (47%) in r²SCAN+rVV10, 1.94 (57%) in optB88-vdW and 1.76 (52%) in RPBE. Every one was too far uphill in every method, so the methods' spread doesn't show this error. VASP repeated three of them in all but RPBE, and was a further 0.05 to 0.36 eV uphill (2% to 13% of the error). In rev-vdW-DF2, 93 differences between them of over 0.3 eV (5.1 on average) were 15% off, and 95% had the right sign. So rev-vdW-DF2 missed our pass mark (0.5 eV and 15%). For 3 that burn two precursors' ligands, the mean absolute error was 5.53 eV (8.9% of the mean size) in rev-vdW-DF2, 4.46 (7.1%) in r²SCAN+rVV10, 5.67 (9.1%) in optB88-vdW and 4.88 (7.8%) in RPBE. So rev-vdW-DF2 missed our pass mark (the same).", "Against 15 barriers of small molecules on Ru, Rh, Ir and NiAl, derived from measurements (three are those of functionals that match molecular beams, one of them RPBE), the mean absolute error was 0.41 eV (46% of the mean size) in rev-vdW-DF2, 0.50 (55%) in r²SCAN+rVV10, 0.35 (39%) in optB88-vdW and 0.16 (18%) in RPBE. On average rev-vdW-DF2 put the 7 from the gas 0.56 eV (77%) too low, the 5 splittings on the surface 0.29 eV (31%) too low and the 3 recombinations 0.28 eV (22%) too high. In rev-vdW-DF2, 29 differences between them of over 0.2 eV (0.87 on average) were 58% off, and 86% had the right sign. So rev-vdW-DF2 missed our pass mark (0.2 eV and 25%, with differences under 50% off and 85% right in sign). RPBE met it. Trends between faces are barely tested. No measured case had a halogen, a precursor or a large ligand, or was on Mo or a silicide.", "Against 9 binding energies of H, O and small molecules on Ru, Rh and Ir, derived from measurements, the mean absolute error was 0.33 eV (29% of the mean size) in rev-vdW-DF2, 0.49 (43%) in r²SCAN+rVV10, 0.33 (29%) in optB88-vdW and 0.29 (25%) in RPBE. In rev-vdW-DF2, all of them were too strong. RPBE's error is mostly that of NH₃ and two alkanes, which it binds too weakly or not at all. In rev-vdW-DF2, 7 differences between them of over 0.2 eV (0.61 on average) were 25% off, and 100% had the right sign. So rev-vdW-DF2 missed our pass mark (0.2 eV and 25%, with differences under 50% off and 85% right in sign). Trends between faces are barely tested. No measured case had a halogen, a precursor or a large ligand, or was on Mo or a compound."], "this_network": {"fragments": 79, "steps": {"with a saddle": 94, "with no saddle on their lowest proposed path": 1, "with an estimated top": 3}, "layers": 8}, "how_steps_are_given": "Each functional's list is the reaction energy and the barrier (electronic, in eV), and log10 of the rate constant per second at 200, 300 and 400 °C. All are for the bare face, and count from reactants that lie apart, so crowding changes them. A rate is the constant times each reactant's coverage, and a landing's is for one site at its dose's pressure. The bonds and the prefactor are rev-vdW-DF2's, and the prefactor goes with the electronic barrier at 300 °C. The lists of fastest steps rank only scissions, chosen transfers and desorption, and not additions or most other reverse steps, which may be faster.", "cycle": {"simulation": "rev-vdW-DF2's at 400 °C", "outcome": "no growth of Ir, with solid C favoured", "route": "A closed route for one unit of film, which doesn't run at any useful rate. It's pieced together from the commonest steps in any of that simulation's cycles, with a preference for taking up a co-reactant and for ordinary by-products.", "net": {"reaction": "Ir(MeCp)(cod)(g) + 9/2 chd(g) → Ir(s) + 9/2 C6H6(g) + 7 C2H4(g)", "electronic energy, and free energy at 200, 300 and 400 °C with each gas at 1 bar, in eV": {"rev-vdW-DF2": [0.84, -4.35, -5.33, -6.3], "r²SCAN+rVV10": [1.14, -4.05, -5.03, -6.0], "optB88-vdW": [0.42, -4.78, -5.75, -6.72], "RPBE": [-1.05, -6.25, -7.22, -8.19]}, "agreement": "The functionals agree on the sign at 300 °C, where they differ by up to 2.19 eV, or 38% of its mean size.", "by_other_methods": {"about": "Enthalpy at 298 K, partly from measurement. The gases and the solid's free atoms are in each method, in Gaussians, with rev-vdW-DF2's vibrations. The atoms condense by their elements' measured enthalpies of sublimation (CRC Handbook, 2000), and a compound forms from its elements in rev-vdW-DF2. It has no spin–orbit coupling, whose lowering of a heavy atom would put deposition further downhill. No rate or simulation uses it. Against the tabulated enthalpies of 12 reductions of gaseous halides and oxides by H₂, the mean absolute error was 0.46 eV (20% of the mean size) in ωB97M-V, 0.55 (23%) in ωB97M(2) and 0.35 (15%) in CCSD(T). So ωB97M-V missed our pass mark (0.5 eV and 15%). On the 26 reactions by which the slabs' methods were checked, the mean absolute error was 0.72 eV (21% of the mean size) in ωB97M-V, 0.85 (25%) in ωB97M(2) and 0.32 (9.4%) in CCSD(T). On the 3 that burn ligands, the mean absolute error was 1.68 eV (2.7% of the mean size) in ωB97M-V, 1.68 (2.7%) in ωB97M(2) and 0.32 (2.1%) in CCSD(T) (on the 1 that gave a value). No scored case had Rh or Ir.", "enthalpy_at_25_°C_eV": {"CCSD(T)": 1.09, "ωB97M-V": 0.81, "ωB97M(2)": 1.74}}}, "doses": [{"dose": "Ir(MeCp)(cod)", "sum": "Ir(MeCp)(cod)(g) + 9 H* → Ir(s) + 7 C2H4(g)", "steps": [{"step": "Ir(MeCp)(cod)(g) → Ir(MeCp)(cod)*", "rev-vdW-DF2": [-1.29, 0.0, 3.6, 3.6, 3.5], "r²SCAN+rVV10": [-1.65, 0.0, 3.6, 3.6, 3.5], "optB88-vdW": [-1.37, 0.0, 3.6, 3.6, 3.5], "RPBE": [0.44, 0.44, -6.0, -5.1, -4.5]}, {"step": "Ir(MeCp)(cod)* → Ir(cyclo[CCH2CH2CHCHCH2CH2CH])(MeCp)* + H*", "note": "Its lowest proposed path had no saddle. Any further barrier is the height of a pose on that path over the lowest one.", "rev-vdW-DF2": [-2.64, 10.0, 10.4, 10.7], "r²SCAN+rVV10": [-3.0, 0.13, 12.0, 12.0, 12.1], "optB88-vdW": [-2.48, 0.55, 7.5, 8.3, 8.9], "RPBE": [-1.18, 1.57, -3.4, -0.6, 1.3], "log10_prefactor": 13.1}, {"step": "Ir(cyclo[CCH2CH2CHCHCH2CH2CH])(MeCp)* → Ir(MeCp)* + cyclo[CCH2CH2CHCHCH2CH2CH]*", "note": "Its top isn't a converged saddle, but is held where a learned potential's was.", "rev-vdW-DF2": [0.08, 1.78, -4.5, -1.2, 1.1], "r²SCAN+rVV10": [0.06, 1.84, -5.1, -1.7, 0.7], "optB88-vdW": [0.09, 1.72, -3.8, -0.7, 1.6], "RPBE": [-0.41, 1.53, -1.9, 0.9, 2.9], "log10_prefactor": 14.4}, {"step": "cyclo[CCH2CH2CHCHCH2CH2CH]* → cyclo[CCH2CH2CHCCH2CH2CH]* + H*", "rev-vdW-DF2": [-0.47, 0.14, 12.6, 12.7, 12.7], "r²SCAN+rVV10": [-0.57, 0.07, 13.0, 13.1, 13.1], "optB88-vdW": [-0.37, 0.25, 11.4, 11.7, 11.8], "RPBE": [-0.28, 0.3, 10.9, 11.2, 11.5], "bonds_at_the_saddle": "C–H 1.40 Å", "log10_prefactor": 13.9}, {"step": "cyclo[CCH2CH2CHCCH2CH2CH]* → cyclo[CCH2CH2CHCCHCH2CH]* + H*", "rev-vdW-DF2": [-0.38, 0.32, 10.5, 11.0, 11.3], "r²SCAN+rVV10": [-0.43, 0.3, 10.7, 11.1, 11.4], "optB88-vdW": [-0.33, 0.41, 9.6, 10.2, 10.7], "RPBE": [-0.3, 0.4, 9.7, 10.3, 10.7], "bonds_at_the_saddle": "C–H 1.51 Å", "log10_prefactor": 13.8}, {"step": "cyclo[CCH2CH2CHCCHCH2CH]* → cyclo[CCCH2CH2CCHCH2CH]* + H*", "rev-vdW-DF2": [-0.29, 0.32, 10.6, 11.1, 11.4], "r²SCAN+rVV10": [-0.42, 0.21, 11.7, 12.0, 12.2], "optB88-vdW": [-0.24, 0.41, 9.7, 10.3, 10.8], "RPBE": [-0.27, 0.36, 10.2, 10.8, 11.2], "bonds_at_the_saddle": "C–H 1.46 Å", "log10_prefactor": 13.9}, {"step": "cyclo[CCCH2CH2CCHCH2CH]* → cyclo[CCCH2CH2CCCH2CH]* + H*", "rev-vdW-DF2": [-0.07, 0.69, 6.9, 8.0, 8.8], "r²SCAN+rVV10": [-0.18, 0.62, 7.6, 8.6, 9.3], "optB88-vdW": [-0.02, 0.77, 6.0, 7.3, 8.2], "RPBE": [-0.04, 0.74, 6.3, 7.5, 8.4], "bonds_at_the_saddle": "C–H 1.39 Å", "log10_prefactor": 14.0}, {"step": "cyclo[CCCH2CH2CCCH2CH]* → CCH2CH2CCCH2CHC*", "rev-vdW-DF2": [-0.8, 1.03, 2.8, 4.6, 5.9], "r²SCAN+rVV10": [-0.93, 1.01, 2.9, 4.7, 6.0], "optB88-vdW": [-0.78, 1.07, 2.3, 4.3, 5.6], "RPBE": [-0.93, 1.03, 2.8, 4.6, 5.9], "bonds_at_the_saddle": "C–C 1.93 Å", "log10_prefactor": 13.6}, {"step": "CCH2CH2CCCH2CHC* → CCH2CH2CCCHCHC* + H*", "rev-vdW-DF2": [0.07, 1.09, 3.6, 5.4, 6.6], "r²SCAN+rVV10": [0.11, 1.2, 2.4, 4.3, 5.7], "optB88-vdW": [0.02, 1.11, 3.4, 5.1, 6.4], "RPBE": [0.02, 1.12, 3.2, 5.0, 6.3], "bonds_at_the_saddle": "C–H 1.46 Å", "log10_prefactor": 14.9}, {"step": "CCH2CH2CCCHCHC* → CCH2CH2C* + CCHCHC*", "rev-vdW-DF2": [-0.35, 1.54, -2.4, 0.3, 2.3], "r²SCAN+rVV10": [-0.51, 1.61, -3.2, -0.3, 1.7], "optB88-vdW": [-0.17, 1.6, -3.1, -0.3, 1.8], "RPBE": [-0.23, 1.59, -3.0, -0.1, 1.9], "bonds_at_the_saddle": "C–C 1.94 Å", "log10_prefactor": 13.9}, {"step": "Ir(MeCp)* → Ir(cyclo[C(CH2)CHCHCHCH])* + H*", "rev-vdW-DF2": [0.12, 0.96, 3.4, 4.9, 6.0], "r²SCAN+rVV10": [0.01, 1.03, 2.7, 4.4, 5.5], "optB88-vdW": [0.18, 0.98, 3.2, 4.8, 5.9], "RPBE": [0.49, 1.1, 1.9, 3.7, 5.0], "bonds_at_the_saddle": "C–H 1.94 Å", "log10_prefactor": 13.4}, {"step": "Ir(cyclo[C(CH2)CHCHCHCH])* → Ir* + cyclo[C(CH2)CHCHCHCH]*", "rev-vdW-DF2": [0.07, 1.01, 1.9, 3.5, 4.7], "r²SCAN+rVV10": [0.05, 1.06, 1.4, 3.1, 4.4], "optB88-vdW": [0.14, 1.14, 0.5, 2.4, 3.8], "RPBE": [0.63, 1.66, -5.0, -2.1, -0.1], "bonds_at_the_saddle": "Ir–C 2.20 Å", "log10_prefactor": 12.5}, {"step": "cyclo[C(CH2)CHCHCHCH]* → cyclo[C(CH)CHCHCHCH]* + H*", "rev-vdW-DF2": [0.59, 1.1, 2.6, 4.4, 5.7], "r²SCAN+rVV10": [0.54, 1.11, 2.6, 4.4, 5.7], "optB88-vdW": [0.68, 1.21, 1.4, 3.4, 4.9], "RPBE": [0.67, 1.19, 1.7, 3.7, 5.1], "bonds_at_the_saddle": "C–H 1.51 Å", "log10_prefactor": 14.1}, {"step": "cyclo[C(CH)CHCHCHCH]* → cyclo[C(C)CHCHCHCH]* + H*", "rev-vdW-DF2": [0.02, 0.63, 7.7, 8.7, 9.4], "r²SCAN+rVV10": [-0.04, 0.61, 8.0, 8.9, 9.6], "optB88-vdW": [0.08, 0.71, 6.9, 8.0, 8.8], "RPBE": [0.07, 0.69, 7.1, 8.2, 9.0], "bonds_at_the_saddle": "C–H 1.49 Å", "log10_prefactor": 14.3}, {"step": "cyclo[C(C)CHCHCHCH]* → cyclo[C(C)CCHCHCH]* + H*", "rev-vdW-DF2": [0.34, 0.98, 4.6, 6.3, 7.4], "r²SCAN+rVV10": [0.34, 1.02, 4.2, 5.9, 7.1], "optB88-vdW": [0.28, 0.96, 4.9, 6.5, 7.6], "RPBE": [0.17, 0.84, 6.1, 7.5, 8.5], "bonds_at_the_saddle": "C–H 1.47 Å", "log10_prefactor": 14.9}, {"step": "cyclo[C(C)CCHCHCH]* → CCHCHCHCC*", "rev-vdW-DF2": [-0.29, 0.95, 4.1, 5.8, 7.0], "r²SCAN+rVV10": [-0.3, 1.03, 3.2, 5.1, 6.4], "optB88-vdW": [-0.37, 0.93, 4.3, 6.0, 7.2], "RPBE": [-0.51, 0.8, 5.7, 7.1, 8.2], "bonds_at_the_saddle": "C–C 1.96 Å", "log10_prefactor": 14.2}, {"step": "CCHCHCHCC* → CCHCHCHC* + C*", "rev-vdW-DF2": [-0.56, 0.9, 4.0, 5.6, 6.7], "r²SCAN+rVV10": [-0.75, 0.92, 3.8, 5.4, 6.6], "optB88-vdW": [-0.4, 1.0, 3.0, 4.8, 6.0], "RPBE": [-0.23, 1.04, 2.5, 4.4, 5.7], "bonds_at_the_saddle": "C–C 1.92 Å", "log10_prefactor": 13.5}, {"step": "CCHCHCHC* → CHCHCHC* + C*", "rev-vdW-DF2": [0.59, 1.66, -4.9, -1.9, 0.2], "r²SCAN+rVV10": [0.45, 1.64, -4.8, -1.8, 0.3], "optB88-vdW": [0.71, 1.67, -5.1, -2.1, 0.1], "RPBE": [0.73, 1.72, -5.6, -2.5, -0.3], "bonds_at_the_saddle": "C–C 2.58 Å", "log10_prefactor": 12.6}, {"step": "CCH2CH2C* → CCH2CHC* + H*", "rev-vdW-DF2": [0.28, 0.99, 3.7, 5.4, 6.5], "r²SCAN+rVV10": [0.16, 0.93, 4.4, 5.9, 6.9], "optB88-vdW": [0.35, 1.08, 2.8, 4.6, 5.9], "RPBE": [0.43, 1.15, 2.1, 4.0, 5.3], "bonds_at_the_saddle": "C–H 1.63 Å", "log10_prefactor": 14.1}, {"step": "CCH2CHC* → CCHCHC* + H*", "rev-vdW-DF2": [-0.14, 0.8, 5.8, 7.1, 8.0], "r²SCAN+rVV10": [-0.23, 0.75, 6.4, 7.6, 8.4], "optB88-vdW": [-0.08, 0.9, 4.8, 6.2, 7.3], "RPBE": [-0.02, 0.93, 4.5, 6.0, 7.0], "bonds_at_the_saddle": "C–H 1.47 Å", "log10_prefactor": 14.1}, {"step": "CHCHCHC* → CCHCHC* + H*", "rev-vdW-DF2": [-0.28, 0.32, 11.0, 11.4, 11.7], "r²SCAN+rVV10": [-0.36, 0.27, 11.6, 11.9, 12.1], "optB88-vdW": [-0.21, 0.43, 9.9, 10.5, 11.0], "RPBE": [-0.22, 0.39, 10.3, 10.8, 11.2], "bonds_at_the_saddle": "C–H 1.46 Å", "log10_prefactor": 14.3}, {"step": "CCHCHC* → CHCHC* + C*", "times": "3", "rev-vdW-DF2": [0.53, 1.65, -3.9, -0.9, 1.2], "r²SCAN+rVV10": [0.42, 1.69, -4.3, -1.3, 0.9], "optB88-vdW": [0.54, 1.65, -4.0, -0.9, 1.2], "RPBE": [0.57, 1.69, -4.3, -1.2, 0.9], "bonds_at_the_saddle": "C–C 2.13 Å", "log10_prefactor": 13.6}, {"step": "CHCHC* → CHC* + CH*", "times": "3", "rev-vdW-DF2": [0.0, 1.27, 0.6, 2.9, 4.5], "r²SCAN+rVV10": [-0.08, 1.32, 0.2, 2.5, 4.1], "optB88-vdW": [0.05, 1.3, 0.4, 2.7, 4.3], "RPBE": [0.01, 1.29, 0.5, 2.8, 4.4], "bonds_at_the_saddle": "C–C 2.00 Å", "log10_prefactor": 14.1}, {"step": "CHC* + H* → CH2C*", "times": "3", "rev-vdW-DF2": [-0.66, 0.78, 5.0, 6.4, 7.3], "r²SCAN+rVV10": [-0.58, 0.89, 3.8, 5.4, 6.5], "optB88-vdW": [-0.72, 0.78, 4.9, 6.3, 7.3], "RPBE": [-0.75, 0.8, 4.7, 6.1, 7.1], "bonds_at_the_saddle": "C–H 1.60 Å", "log10_prefactor": 13.2}, {"step": "CH2C* + H* → CH2CH*", "times": "3", "rev-vdW-DF2": [0.45, 0.62, 6.2, 7.3, 8.1], "r²SCAN+rVV10": [0.6, 0.64, 5.5, 6.8, 7.7], "optB88-vdW": [0.39, 0.65, 6.0, 7.1, 8.0], "RPBE": [0.42, 0.62, 6.3, 7.4, 8.2], "bonds_at_the_saddle": "C–H 1.39 Å", "log10_prefactor": 12.8}, {"step": "C* + H* → CH*", "times": "5", "rev-vdW-DF2": [-0.47, 0.63, 6.5, 7.6, 8.4], "r²SCAN+rVV10": [-0.37, 0.68, 6.0, 7.2, 8.1], "optB88-vdW": [-0.5, 0.66, 6.2, 7.3, 8.2], "RPBE": [-0.54, 0.62, 6.6, 7.7, 8.5], "bonds_at_the_saddle": "C–H 1.53 Å", "log10_prefactor": 13.2}, {"step": "2 CH* → C2H2*", "times": "4", "rev-vdW-DF2": [0.63, 1.26, -0.6, 1.8, 3.5], "r²SCAN+rVV10": [0.71, 1.31, -1.2, 1.3, 3.0], "optB88-vdW": [0.56, 1.23, -0.3, 2.0, 3.6], "RPBE": [0.58, 1.23, -0.3, 2.0, 3.6], "bonds_at_the_saddle": "C–C 2.33 Å", "log10_prefactor": 12.9}, {"step": "C2H2* + H* → CH2CH*", "times": "4", "rev-vdW-DF2": [0.35, 0.67, 5.7, 6.9, 7.8], "r²SCAN+rVV10": [0.48, 0.69, 5.4, 6.7, 7.6], "optB88-vdW": [0.29, 0.71, 5.3, 6.6, 7.5], "RPBE": [0.29, 0.67, 5.7, 6.9, 7.8], "bonds_at_the_saddle": "C–H 1.37 Å", "log10_prefactor": 12.8}, {"step": "CH2CH* + H* → C2H4*", "times": "7", "rev-vdW-DF2": [0.17, 0.45, 8.0, 8.8, 9.4], "r²SCAN+rVV10": [0.25, 0.45, 8.0, 8.8, 9.4], "optB88-vdW": [0.08, 0.48, 7.6, 8.5, 9.2], "RPBE": [0.06, 0.45, 8.0, 8.8, 9.4], "bonds_at_the_saddle": "C–H 1.48 Å", "log10_prefactor": 12.7}, {"step": "C2H4* → C2H4(g)", "times": "7", "rev-vdW-DF2": [1.39, 1.39, 2.7, 5.1, 6.8], "r²SCAN+rVV10": [1.6, 1.6, 0.4, 3.2, 5.2], "optB88-vdW": [1.35, 1.35, 3.1, 5.5, 7.1], "RPBE": [0.61, 0.61, 11.0, 12.0, 12.7], "log10_prefactor": 17.3}, {"step": "Ir* → Ir(s)", "reaction_energy_eV": {"rev-vdW-DF2": -1.83, "r²SCAN+rVV10": -1.93, "optB88-vdW": -1.73, "RPBE": -1.72}}]}, {"dose": "chd", "sum": "9/2 chd(g) → 9/2 C6H6(g) + 9 H*", "steps": [{"step": "chd(g) → chd*", "times": "9/2", "rev-vdW-DF2": [-2.53, 0.0, 5.0, 4.9, 4.9], "r²SCAN+rVV10": [-2.96, 0.0, 5.0, 4.9, 4.9], "optB88-vdW": [-2.38, 0.0, 5.0, 4.9, 4.9], "RPBE": [-0.81, 0.0, 5.0, 4.9, 4.9]}, {"step": "chd* → cyclo[CH2CHCHCHCHCH]* + H*", "times": "9/2", "rev-vdW-DF2": [-0.48, 0.44, 9.2, 9.8, 10.3], "r²SCAN+rVV10": [-0.6, 0.4, 9.6, 10.2, 10.6], "optB88-vdW": [-0.42, 0.53, 8.2, 9.0, 9.6], "RPBE": [-0.35, 0.56, 7.9, 8.8, 9.4], "bonds_at_the_saddle": "C–H 1.48 Å", "log10_prefactor": 13.7}, {"step": "cyclo[CH2CHCHCHCHCH]* → C6H6* + H*", "times": "9/2", "rev-vdW-DF2": [-0.47, 0.44, 9.3, 9.9, 10.4], "r²SCAN+rVV10": [-0.54, 0.41, 9.6, 10.2, 10.6], "optB88-vdW": [-0.41, 0.54, 8.2, 9.0, 9.6], "RPBE": [-0.35, 0.55, 8.1, 9.0, 9.6], "bonds_at_the_saddle": "C–H 1.50 Å", "log10_prefactor": 13.8}, {"step": "C6H6* → C6H6(g)", "times": "9/2", "rev-vdW-DF2": [2.29, 2.29, -6.0, -1.8, 1.1], "r²SCAN+rVV10": [2.73, 2.73, -10.8, -5.8, -2.3], "optB88-vdW": [2.04, 2.04, -3.4, 0.3, 2.9], "RPBE": [0.5, 0.5, 13.0, 13.1, 13.1], "log10_prefactor": 18.3}]}]}, "competing_reactions": {"fastest_steps_of_each_reactant_and_ligand": {"Ir(MeCp)(cod)*": [{"step": "Ir(MeCp)(cod)* → Ir(cyclo[CCH2CH2CHCHCH2CH2CH])(MeCp)* + H*", "values": "as above"}, {"step": "Ir(MeCp)(cod)* → Ir(cyclo[C(CH2)CHCHCHCH])(cod)* + H*", "rev-vdW-DF2": [-2.85, 0.61, 6.8, 7.9, 8.7], "r²SCAN+rVV10": [-3.22, 0.57, 7.2, 8.2, 8.9], "optB88-vdW": [-2.68, 0.7, 5.8, 7.1, 8.0], "RPBE": [-1.47, 0.61, 6.7, 7.9, 8.6], "bonds_at_the_saddle": "C–H 1.43 Å", "log10_prefactor": 13.2}, {"step": "Ir(MeCp)(cod)* → Ir(MeCp)(cod)(g)", "rev-vdW-DF2": [1.29, 1.29, 4.1, 6.5, 8.2], "r²SCAN+rVV10": [1.65, 1.65, 0.3, 3.4, 5.6], "optB88-vdW": [1.37, 1.37, 3.3, 5.9, 7.6], "RPBE": [-0.44, 0.0, 13.0, 13.1, 13.1], "log10_prefactor": 17.9}], "chd*": [{"step": "chd* → cyclo[CH2CHCHCHCHCH]* + H*", "values": "as above"}, {"step": "chd* → chd(g)", "rev-vdW-DF2": [2.53, 2.53, -7.9, -3.2, 0.0], "r²SCAN+rVV10": [2.96, 2.96, -12.5, -7.0, -3.3], "optB88-vdW": [2.38, 2.38, -6.3, -1.9, 1.1], "RPBE": [0.81, 0.81, 10.5, 11.9, 12.9], "log10_prefactor": 19.0}], "(MeCp)*": [{"step": "(MeCp)* → cyclo[C(CH2)CHCHCHCH]* + H*", "rev-vdW-DF2": [-0.49, 0.51, 9.1, 9.9, 10.4], "r²SCAN+rVV10": [-0.62, 0.43, 9.9, 10.5, 11.0], "optB88-vdW": [-0.43, 0.61, 8.0, 9.0, 9.6], "RPBE": [-0.32, 0.66, 7.5, 8.5, 9.3], "bonds_at_the_saddle": "C–H 1.38 Å", "log10_prefactor": 14.3}], "cod*": [{"step": "cod* → cyclo[CCH2CH2CHCHCH2CH2CH]* + H*", "rev-vdW-DF2": [-0.43, 0.13, 12.6, 12.6, 12.6], "r²SCAN+rVV10": [-0.46, 0.09, 13.0, 12.9, 12.9], "optB88-vdW": [-0.35, 0.25, 11.3, 11.5, 11.7], "RPBE": [-0.35, 0.22, 11.5, 11.8, 11.9], "bonds_at_the_saddle": "C–H 1.46 Å", "log10_prefactor": 13.7}, {"step": "cod* → cod(g)", "rev-vdW-DF2": [2.07, 2.07, -2.9, 0.9, 3.6], "r²SCAN+rVV10": [2.54, 2.54, -7.9, -3.2, 0.1], "optB88-vdW": [1.95, 1.95, -1.6, 2.0, 4.5], "RPBE": [-0.05, 0.0, 13.0, 13.1, 13.1], "log10_prefactor": 19.2}]}, "the_precursor_alone": {"about": "One dose and purge of the precursor on the clean face at 400 °C, in rev-vdW-DF2's simulation.", "gases_given_off_less_taken_up_per_nm2": {"H2(g)": 7.5, "Ir(MeCp)(cod)(g)": -1.3, "cyclo[C(CH2)CHCHCHCH](g)": 0.049}, "left_on_each_nm2": {"CCHCHC*": 2.9, "CCHCHCHC*": 1.3}, "one_of_its_routes": "Ir(MeCp)(cod)(g) → Ir(s) + CCHCHCHC* + 9/4 CCHCHC* + 23/4 H2(g)", "steps": [{"step": "Ir(MeCp)(cod)(g) → Ir(MeCp)(cod)*", "values": "as above"}, {"step": "Ir(MeCp)(cod)* → Ir(cyclo[CCH2CH2CHCHCH2CH2CH])(MeCp)* + H*", "values": "as above"}, {"step": "Ir(cyclo[CCH2CH2CHCHCH2CH2CH])(MeCp)* → Ir(MeCp)* + cyclo[CCH2CH2CHCHCH2CH2CH]*", "values": "as above"}, {"step": "cyclo[CCH2CH2CHCHCH2CH2CH]* → cyclo[CCH2CH2CHCCH2CH2CH]* + H*", "values": "as above"}, {"step": "cyclo[CCH2CH2CHCCH2CH2CH]* → cyclo[CCH2CH2CHCCHCH2CH]* + H*", "values": "as above"}, {"step": "cyclo[CCH2CH2CHCCHCH2CH]* → cyclo[CCCH2CH2CCHCH2CH]* + H*", "values": "as above"}, {"step": "cyclo[CCCH2CH2CCHCH2CH]* → cyclo[CCCH2CH2CCCH2CH]* + H*", "values": "as above"}, {"step": "cyclo[CCCH2CH2CCCH2CH]* → CCH2CH2CCCH2CHC*", "values": "as above"}, {"step": "CCH2CH2CCCH2CHC* → CCH2CH2CCCHCHC* + H*", "values": "as above"}, {"step": "CCH2CH2CCCHCHC* → CCH2CH2C* + CCHCHC*", "values": "as above"}, {"step": "Ir(MeCp)* → Ir(cyclo[C(CH2)CHCHCHCH])* + H*", "values": "as above"}, {"step": "Ir(cyclo[C(CH2)CHCHCHCH])* → Ir* + cyclo[C(CH2)CHCHCHCH]*", "values": "as above"}, {"step": "cyclo[C(CH2)CHCHCHCH]* → cyclo[C(CH)CHCHCHCH]* + H*", "values": "as above"}, {"step": "cyclo[C(CH)CHCHCHCH]* → cyclo[C(C)CHCHCHCH]* + H*", "values": "as above"}, {"step": "cyclo[C(C)CHCHCHCH]* → cyclo[C(C)CCHCHCH]* + H*", "values": "as above"}, {"step": "cyclo[C(C)CCHCHCH]* → CCHCHCHCC*", "values": "as above"}, {"step": "CCHCHCHCC* → CCHCHCHC* + C*", "values": "as above"}, {"step": "CCH2CH2C* → CCH2CHC* + H*", "values": "as above"}, {"step": "CCH2CHC* → CCHCHC* + H*", "values": "as above"}, {"step": "C* + H* → CH*", "times": "1/2", "values": "as above"}, {"step": "CH* + C* → CHC*", "times": "1/4", "rev-vdW-DF2": [0.72, 1.44, -2.3, 0.4, 2.3], "r²SCAN+rVV10": [0.79, 1.53, -3.2, -0.4, 1.6], "optB88-vdW": [0.68, 1.41, -2.0, 0.6, 2.5], "RPBE": [0.65, 1.41, -2.0, 0.7, 2.5], "bonds_at_the_saddle": "C–C 2.29 Å", "log10_prefactor": 13.0}, {"step": "CHC* + CH* → CHCHC*", "times": "1/4", "rev-vdW-DF2": [0.0, 1.27, -0.5, 1.8, 3.4], "r²SCAN+rVV10": [0.08, 1.4, -1.9, 0.7, 2.5], "optB88-vdW": [-0.05, 1.25, -0.3, 2.0, 3.6], "RPBE": [-0.01, 1.27, -0.6, 1.8, 3.4], "bonds_at_the_saddle": "C–C 2.00 Å", "log10_prefactor": 13.0}, {"step": "CHCHC* + C* → CCHCHC*", "times": "1/4", "rev-vdW-DF2": [-0.53, 1.12, 1.2, 3.2, 4.7], "r²SCAN+rVV10": [-0.42, 1.27, -0.4, 1.9, 3.6], "optB88-vdW": [-0.54, 1.12, 1.2, 3.3, 4.7], "RPBE": [-0.57, 1.12, 1.2, 3.3, 4.7], "bonds_at_the_saddle": "C–C 2.13 Å", "log10_prefactor": 13.1}, {"step": "2 H* → H2*", "times": "23/4", "rev-vdW-DF2": [0.96, 1.01, 4.0, 6.0, 7.3], "r²SCAN+rVV10": [1.18, 1.19, 2.2, 4.4, 6.0], "optB88-vdW": [0.88, 0.95, 4.7, 6.5, 7.8], "RPBE": [0.77, 0.93, 4.9, 6.7, 7.9], "bonds_at_the_saddle": "H–H 0.76 Å", "log10_prefactor": 14.9}, {"step": "H2* → H2(g)", "times": "23/4", "rev-vdW-DF2": [0.05, 0.05, 11.1, 11.0, 11.0], "r²SCAN+rVV10": [0.06, 0.06, 11.0, 10.9, 10.9], "optB88-vdW": [0.06, 0.06, 11.0, 10.9, 10.9], "RPBE": [-0.02, 0.0, 11.8, 11.6, 11.5], "log10_prefactor": 11.4}, {"step": "Ir* → Ir(s)", "values": "as above"}]}, "by_thermodynamics": {"about": "Each reactant's most favourable overall reaction by itself or with the film, whatever its rate, among the calculated solids and this network's gases, by rev-vdW-DF2's free energy at 300 °C.", "Ir(MeCp)(cod)": {"reaction": "Ir(MeCp)(cod)(g) → Ir(s) + 37/4 C(s) + 19/4 CH4(g)", "electronic energy, and free energy at 200, 300 and 400 °C with each gas at 1 bar, in eV": {"rev-vdW-DF2": [-5.68, -8.34, -8.84, -9.31], "r²SCAN+rVV10": [-5.86, -8.53, -9.02, -9.5], "optB88-vdW": [-5.87, -8.53, -9.03, -9.5], "RPBE": [-5.0, -7.67, -8.16, -8.64]}, "agreement": "The functionals agree on the sign at 300 °C, where they differ by up to 0.87 eV, or 10% of its mean size."}, "chd": {"reaction": "chd(g) → 4 C(s) + 2 CH4(g)", "electronic energy, and free energy at 200, 300 and 400 °C with each gas at 1 bar, in eV": {"rev-vdW-DF2": [-2.61, -3.19, -3.29, -3.38], "r²SCAN+rVV10": [-2.76, -3.33, -3.44, -3.53], "optB88-vdW": [-2.65, -3.22, -3.32, -3.42], "RPBE": [-2.14, -2.71, -2.81, -2.91]}, "agreement": "The functionals agree on the sign at 300 °C, where they differ by up to 0.63 eV, or 20% of its mean size."}}, "decomposition_in_the_gas": {"method": "Single points in Gaussian bases in our DFT code, on PBE0-D3(BJ) structures, for the single steps that a search with the learned potential OrbMol-v2 found likeliest. Saddles have transition-state theory's rates, and bonds that break without one a ceiling, from rejoining at every collision. The rates are for 10 Pa of the vapour in 100 Pa of N2, and are forward ones alone, so less is lost where the products rejoin. Surfaces, chains and routes of several steps aren't counted, and can be far faster. Against 5 measured rates of silanes' and aluminium alkyls' eliminations at high pressure, the rates were off by a mean factor of 18.1 in ωB97M-V, 19.8 in PBE0-D3(BJ) and 86.0 in r²SCAN-D4. As free-energy barriers, in ωB97M-V, 8 differences between them of over 0.2 eV (0.68 on average) were 29% off, and 100% had the right sign. So ωB97M-V missed our pass mark (tenfold, with differences under 50% off and 85% right in sign). No transition metal's rate was checked, nor the slowing at low pressure. These rates aren't in the simulation.", "Ir(MeCp)(cod)": {"fastest_at_400_°C": "Ir(MeCp)(cod) → Ir(cyclo[CH2CH2CHCHCH2CHCHCH])(MeCp) + H", "doubts": ["A cyclic diene can pass its hydrogens to the metal and on to another ligand, or lose them as H2, in several steps, which the total lacks."], "log10 of a ceiling on the calculated channels' forward rate per second at 200, 300 and 400 °C": {"ωB97M-V": [-23.8, -17.2, -12.4], "PBE0-D3(BJ)": [-21.4, -15.3, -10.9], "r²SCAN-D4": [-20.0, -14.2, -10.0], "ωB97M(2)": [-23.6, -16.8, -12.2]}}, "chd": {"fastest_at_400_°C": "chd → cyclo[CH2CHCHCHCHCH] + H", "doubts": ["A molecule with a ring or a multiple bond often falls apart fastest by a shift of hydrogen, a retro-ene step or its ring's opening, which the total lacks."], "log10 of a ceiling on the calculated channels' forward rate per second at 200, 300 and 400 °C": {"ωB97M-V": [-17.9, -11.9, -7.6], "PBE0-D3(BJ)": [-15.8, -10.2, -6.2], "r²SCAN-D4": [-14.8, -9.3, -5.4], "ωB97M(2)": [-18.4, -12.3, -7.9], "CCSD(T)": [-18.5, -12.3, -8.0]}}}}, "simulated_growth": {"about": "Simulated every 25 °C. Growth is the metal's atoms a nm² in the last cycle, and counts from 0.15. It's unlimited, as in chemical vapour deposition, if it's over 30 or if a dose of the precursor by itself still deposits over a quarter as much after 200 to 1,900 s of it, on the shared steps, which lack any traps or routes that this cycle's add. That deposit may then still be changing, by tenfold or more. What one reactant deposits otherwise is named at about that share, and etching is a net loss of the metal. Such rates assume an endless supply of gas. Self-limited growth needn't be saturated, since the cycle may clear the residues that stop a reactant by itself. A window is where growth is self-limited, the metal's share of the deposit is within 9 at.% of the film's, the precursor doesn't go on depositing with its residues, and no foreign solid is named. One is named only if it's favoured at the end of every dose (in unlimited growth, of the precursor's), among the elements and the incomplete set of compounds, nearly all binary, that were calculated. The face also has to hold over one atom a nm² of each of its foreign elements, even if only in whole ligands, so a solid may be favoured within a window too. Of several, the one that gains most for each of its atoms is named, though another may be more stable. Where the cycles swing, and no solid passes that test in all of them, one that passes it in over half of them is named. All four functionals put every checked deposition from a halide, a carbonyl or RuO4 too far uphill, by about half of its enthalpy's mean size, so a lack of growth, or etching, may be false even where they agree.", "doubt": "The precursor's carbon has no sink in the model's main runs, so any that stays shuts the face, and limits the growth by assumption. A lack of deposition by the precursor alone, or a window's upper end, is therefore no sign that it's stable. In the other limit, if its carbon can also become graphite with no barrier, which may be too easy, the precursor alone first goes on depositing at 400 °C in rev-vdW-DF2. Only bare C atoms and chains become graphite, so any other fragments can jam the face, and delay that by over 100 K.", "rev-vdW-DF2": {"outcomes": {"50 °C": "no growth of Ir", "75 °C": "no growth of Ir, with solid C favoured", "100 °C": "no growth of Ir", "125 to 150 °C": "no growth of Ir, with solid C favoured", "175 to 225 °C": "no growth of Ir", "250 to 650 °C": "no growth of Ir, with solid C favoured"}, "°C": [100, 150, 200, 250, 300, 350, 400], "Ir in a cycle": [0, 0, 0, 0, 0, 0, 0], "Ir from the precursor alone, with no sink for its carbon": [0, 0, 0, 0.013, 0, 0, 0], "Ir from the precursor alone, if its residues can form solids, and its carbon graphite, with no barrier": [0, 0, 0, 0.013, 0, 0, 0.7], "where_the_layer_swings_from_cycle_to_cycle_so_that_the_last_ones'_mean_is_given": "600 to 650 °C", "C left in broken ligands by its first dose": [12, 12, 12, 12, 15, 18, 18], "at_400_°C_where_the_cycles_give_no_growth": {"left_on_each_nm2": {"CCHCHC*": 3.0, "CCHCHCHC*": 1.3}}}, "r²SCAN+rVV10": {"outcomes": {"50 to 300 °C": "no growth of Ir", "325 to 650 °C": "no growth of Ir, with solid C favoured"}, "°C": [100, 150, 200, 250, 300, 350, 400], "Ir in a cycle": [0, 0, 0, 0.0056, 0, 0, 0], "Ir from the precursor alone, with no sink for its carbon": [0, 0, 0, 0, 0, 0, 0], "Ir from the precursor alone, if its residues can form solids, and its carbon graphite, with no barrier": [0, 0, 0, 0.005, 0, 0, 0.67], "C left in broken ligands by its first dose": [12, 12, 12, 12, 13, 18, 18], "at_400_°C_where_the_cycles_give_no_growth": {"left_on_each_nm2": {"CCHCHC*": 2.9, "CCHCHCHC*": 1.3}, "most_limiting_step": "None was found within a few cycles, but making C2H2* → C2H2(g) ten times faster both ways helps later. Over the last 20 of 200 more cycles the mean growth is 7.2e-06 with that haste, and 2.7e-06 without. No other step was followed so long."}}, "optB88-vdW": {"outcomes": {"50 to 650 °C": "no growth of Ir, with solid C favoured"}, "°C": [100, 150, 200, 250, 300, 350, 400], "Ir in a cycle": [0, 0, 0, 0, 0, 0, 0], "Ir from the precursor alone, with no sink for its carbon": [0, 0, 0, 0.015, 0, 0, 0], "Ir from the precursor alone, if its residues can form solids, and its carbon graphite, with no barrier": [0, 0, 0, 0.017, 0, 0, 0], "where_the_layer_swings_from_cycle_to_cycle_so_that_the_last_ones'_mean_is_given": "475 to 500 and 600 to 625 °C", "C left in broken ligands by its first dose": [12, 12, 12, 13, 19, 20, 20], "at_400_°C_where_the_cycles_give_no_growth": {"left_on_each_nm2": {"CCHCHC*": 2.3, "CCHCHCHC*": 1.4, "CCH2CH2CCCHCHC*": 0.43}}}, "RPBE": {"outcomes": {"50 to 600 °C": "no growth of Ir", "625 to 650 °C": "no growth of Ir, with solid C favoured"}, "°C": [100, 150, 200, 250, 300, 350, 400], "Ir in a cycle": [0, 0, 0, 0, 0, 0, 0], "Ir from the precursor alone, with no sink for its carbon": [0, 0, 0, 0, 0, 0, 0], "Ir from the precursor alone, if its residues can form solids, and its carbon graphite, with no barrier": [0, 0, 0, 0, 0, 0, 0], "C left in broken ligands by its first dose": [0, 0, 0, 0, 0, 0, 0], "at_400_°C_where_the_cycles_give_no_growth": {"left_on_each_nm2": {}, "most_limiting_step": "Ir(MeCp)(cod)* → Ir(cyclo[C(CH2)CHCHCHCH])(cod)* + H*, in the dose and purge of Ir(MeCp)(cod). Its barrier on the bare face is 0.61 eV. Made ten times faster both ways, it raises the growth a few cycles later from 2.8e-08 to 2.8e-07, the most of 42 tried that pile up no residue. Over the last 20 of 200 more cycles the mean growth is 2.7e-07 with that haste, and 2.7e-08 without."}}, "rev-vdW-DF2, if every adsorbate crowds every other": {"50 °C": "no growth of Ir", "75 °C": "no growth of Ir, with solid C favoured", "100 °C": "no growth of Ir", "125 to 175 °C": "no growth of Ir, with solid C favoured", "200 to 275 °C": "no growth of Ir", "300 to 650 °C": "no growth of Ir, with solid C favoured"}}, "one_simulated_cycle": {"about": "Cycle 100 of rev-vdW-DF2's simulation at 400 °C, on each nm². Only the largest amounts are given.", "doses": [{"dose": "Ir(MeCp)(cod)", "gases_given_off_less_taken_up": {}, "left_after_its_purge": {"CCHCHC*": 3.0, "CCHCHCHC*": 1.3}}, {"dose": "chd", "gases_given_off_less_taken_up": {}, "left_after_its_purge": {"CCHCHC*": 3.0, "CCHCHCHC*": 1.3}}]}, "simulated_window_up_to_400_°C": {"rev-vdW-DF2": "none", "r²SCAN+rVV10": "none", "optB88-vdW": "none", "RPBE": "none", "agreement": "No functional has one.", "rev-vdW-DF2, if every adsorbate crowds every other": "none"}}